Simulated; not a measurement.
{"formula": "PbO", "space_group": "P4/nmm", "property": "vacancy", "of": {"defect": "Pb vacancy", "charge": 0}, "method": {"name": "r²SCAN+rVV10 supercell, relaxed in a fixed cell", "program": "dft", "known_error": "In 25 pure metals the vacancy's energy was 0.3 eV from the measured one on average and up to 1.1 eV off, and five vacancies other than O's in compounds with a gap were 0.2 to 1.1 eV too low; no alloy or metallic compound was checked, and of magnetic compounds only two oxides, whose O vacancies were 0.3 and 0.9 eV too high."}, "notes": ["It is in a supercell of 64 atoms that repeats every 11.3 Å.", "In the compound the chemical potential of Pb is at most its element's, and wherever it is lower, the vacancy costs less by as much.", "Only the neutral defect was calculated, though in a crystal with a gap a charged one may cost less.", "The values leave out spin–orbit coupling.", "The remaining notes are on the crystal's structure and ground state.", "The gap in r²SCAN+rVV10 is typically 20 to 30% too narrow, by our tests."], "caution": "Some of these results are doubtful; see the notes after them.", "values": {"formation_energy_with_its_atom_put_in_its_element_eV": 4.4, "the_same_with_no_atom_moved_eV": 5.59, "element_as": "fcc Pb (space group Fm-3m)", "change_of_net_moment_muB": 0.0}, "structure": {"origin_choice": 2, "cell": {"a": 3.979, "c": 5.012}, "sites": [["Pb", "2c", 0.25, 0.25, 0.2363], ["O", "2a", 0.75, 0.25, 0]], "relaxed_in": "r²SCAN+rVV10", "starting_structure": "a measured one from the Crystallography Open Database"}, "ground_state": {"method": "r²SCAN+rVV10", "program": "dft", "energy_above_hull_meV_per_atom": 0, "magnetic_order": "none"}, "notes_on_the_results": {"notes": ["Relaxing moves the nearest atoms: 4 O by 0.21 Å outwards.", "The crystal's gap in r²SCAN+rVV10 is 1.49 eV, and the vacancy leaves 2.0 holes in the valence band or near it. Electrons or holes crowd the band of so small a cell, and an estimate of that, 0.05 eV, has been taken off the energy.", "Many real oxides, nitrides and halides trap a hole on one or two anions beside a cation's vacancy, and a functional without exact exchange tends to spread it. So such a vacancy's empty levels may lie much deeper in the gap, and nothing here shows that it is a shallow acceptor.", "A learned potential (PET-OMat) gave DFT its first guess, and found no other low minimum by pushing the atoms around this vacancy. A further starting structure for DFT had a new bond between two of the vacancy's anions. That gave no clearly lower form. Also relaxed: the same site from a starting structure with bonded anions, 1.12 eV higher (its largest move is O's 0.68 Å and its shortest new contact is O–O at 1.52 Å)."]}, "run_times": {"this_property": ["The learned potential PET-OMat, relaxations of a supercell with a vacancy (63 atoms, 1 defect position): 40 s on 16 vCPUs (AMD EPYC).", "r²SCAN+rVV10 relaxation in a fixed cell, 3 runs (9 k-points): from 27 s (63 atoms, 5 steps) to 47 s (63 atoms, 10 steps) on 16 vCPUs (AMD EPYC), summing to 1.8 min.", "r²SCAN+rVV10 single point, 6 runs (63 atoms): from 19 s (9 k-points) to 51 s (9 k-points, spin-polarised) on 16 vCPUs (AMD EPYC), summing to 3.5 min.", "r²SCAN+rVV10 single point, 2 runs (4 atoms): 5 s (144 k-points) and 6 s (256 k-points) on 4 vCPUs (AMD EPYC).", "Together these used 96 vCPU-minutes.", "Its runs, timed or not, include those on the perfect crystal, but not any shared ones behind its element's energy."]}}